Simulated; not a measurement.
{"formula": "Y2PdAu", "space_group": "P4/mmm", "property": "Bader charges", "method": {"name": "r²SCAN, with Bader's analysis of the density", "program": "our DFT code", "known_error": "In our tests on over 100 crystals, our DFT code's and VASP's mean charges of an element differed by 0.01 e in the median, and by about 0.3 e at most, in perchlorates, where our DFT code's match a calculation with all the electrons."}, "notes": ["A Bader charge is not an oxidation state: in a salt it's usually smaller, and in an alloy it also counts how the atoms share the space.", "Our own script averages the atoms' charges, and gives any maximum of the density on a bond between two like atoms of a non-metal or metalloid to those atoms.", "Electrons between the atoms, as in an electride, count as an atom's unless the density has a maximum there.", "The values leave out spin–orbit coupling."], "caution": "The crystal's structure or ground state is in some doubt; see the notes after the results.", "structure": {"cell": {"a": 3.545, "c": 7.083}, "sites": [["Y", "2g", 0, 0, 0.2444], ["Pd", "1c", 0.5, 0.5, 0], ["Au", "1d", 0.5, 0.5, 0.5]], "relaxed_in": "r²SCAN", "starting_structure": "a calculated one from the Alexandria database"}, "values": {"mean_charges_e": {"Y": 1.69, "Pd": -1.68, "Au": -1.7}, "mean_basin_volumes_Å3": {"Y": 15.6, "Pd": 27.9, "Au": 29.9}}, "ground_state": {"method": "r²SCAN", "program": "our DFT code", "energy_above_hull_meV_per_atom": 47, "magnetic_order": "none"}, "notes_on_the_results": {"notes": ["The remaining notes are on the crystal's structure and ground state.", "The crystal lies 47 meV per atom above another structure of this formula, one from Alexandria in space group P2_1/m."]}, "run_times": {"this_property": ["Our DFT code, r²SCAN single point with Bader charges (4 atoms, 2,366 k-points): 25 s on 4 vCPUs (Intel Xeon)."]}}